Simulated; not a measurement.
{"formula": "La4AsP3", "space_group": "Cmmm", "property": "plasma frequency and Fermi velocity", "method": {"name": "r²SCAN+rVV10", "program": "The DFT code and BoltzTraP2 26.3.1", "known_error": "In our tests on 28 metals, its plasma frequencies missed the measured ones by 13% in the median and were mostly too high, most of all in the magnets Fe and FeSn, at 1.7 and 2.6 times the measured."}, "caution": "Some of these results are doubtful; see the notes after them.", "structure": {"cell": {"a": 8.602, "b": 12.162, "c": 4.3}, "sites": [["La", "4g", 0.2466, 0, 0], ["La", "4j", 0, 0.2483, 0.5], ["As", "2c", 0.5, 0, 0.5], ["P", "2d", 0, 0, 0.5], ["P", "4e", 0.25, 0.25, 0]], "relaxed_in": "r²SCAN+rVV10", "starting_structure": "a calculated one from the Alexandria database"}, "values": {"plasma_frequency_eV": null, "rms_fermi_velocity_1e5_m_per_s": null, "resistivity_times_mean_free_path_1e-16_ohm_m2": null}, "ground_state": {"method": "r²SCAN+rVV10", "program": "dft", "energy_above_hull_meV_per_atom": 3, "magnetic_order": "none"}, "notes_on_the_results": {"notes": ["BoltzTraP2 interpolated the bands from 2662 irreducible k-points. The sums over the Fermi surface are at 300 K, without spin–orbit coupling. The plasma frequency is Drude's, unscreened. All electrons are taken to have one mean free path λ, which isn't calculated. Correlations that make electrons heavier are left out. The figures below failed a check, so they are only a guide, and aren't given as values.", "The plasma frequency is 0.28 eV along a, 0.28 along c and 0.27 along b, with a root mean square of 0.28. The root-mean-square velocity is 2.73 × 10⁵ m/s. On their own k-mesh, these sums have 0.011 states per eV and atom at the Fermi level.", "The resistivity times λ is 1900 × 10⁻¹⁶ Ω m² along a, 1900 along c and 2000 along b, with a harmonic mean of 1900. A product of over 999 isn't given as a value, since it is only rough, and the k-mesh's noise can make it far too low.", "With under 0.02 states per eV and atom at the Fermi level the sums are unsure, since the k-meshes may miss or misjudge such small pockets of carriers. The valence and conduction bands overlap by next to nothing, if at all, so the number of carriers depends strongly on the temperature.", "The remaining notes are on the crystal's structure and ground state.", "The ground state's bands, in r²SCAN+rVV10, touch or overlap only slightly, and that functional can close a real gap."]}, "run_times": {"this_property": ["r²SCAN+rVV10 single point with band energies, 10 runs (8 atoms, 224 k-points): from 10 s (bands at 64 k-points) to 34 s (bands at 1,331 k-points) on 16 vCPUs (AMD EPYC), summing to 3.1 min.", "BoltzTraP2, band interpolation and Boltzmann transport, 5 runs (8 atoms, 7 bands): from 2 s (168 irreducible k-points) to 43 s (2,662 irreducible k-points) on 4 vCPUs (AMD EPYC), summing to 58 s.", "Together these used 54 vCPU-minutes."]}}